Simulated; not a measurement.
{"formula": "LiHo3Ge2O8F2", "space_group": "C2/c", "property": "point defect", "of": {"defect": "Zr on Ho's site", "site": ["Ho", "8f", 0.1212, 0.2939, 0.1496]}, "method": {"name": "HSE06 supercell at one k-point, with the atoms held where r²SCAN left them after a search in PBEsol, and corrected for its size", "program": "VASP 6.6.1, with our DFT code for the band gap and the permittivities, and pydefect 0.10.1 for the correction"}, "notes": ["Charges from +1 to −1 were calculated, in a supercell of 96 atoms whose images lie 11.6 Å apart. There, at one mean-value k-point, away from Γ, VASP relaxed twelve defect structures with PBEsol, and then, with r²SCAN, the best at each charge that the defect held. A relaxation stops, often at its first step in the second functional, once it is predicted to gain under 4 meV more in the first or 8 meV in the second, and that gain is counted. One that runs out of steps may have up to 50 meV left. The size correction (after Kumagai and Oba) uses a static permittivity of 11.4 to 16.5 by axis. Of two sites it is on the one that is lowest at a charge of +1, by 0.09 eV in PBEsol. Its other charges were started only there, and on another site its levels may differ.", "VASP then ran HSE06 on four of the defect's structures and on the perfect cell, with the atoms held. Those are the states that were stable in r²SCAN or might become so, with any other spin that lay lowest in PBEsol but that neither of the two could hold, and the hybrid hasn't tested any other charge. The valence-band top is the perfect cell's highest level, moved by r²SCAN's step from its k-point to the true top, and the gap of 6.2 eV is HSE06's by our DFT code. The 4f electrons of Ho are held in the core, so any band edge, level or trapping that they would bring is left out.", "Where Zr has a partly filled d or f shell, its levels are less sure, since its structures and spins come from semilocal functionals, and a hybrid too can misplace such a shell.", "Each charge's spin was chosen at a k-point that splits degenerate levels, and in PBEsol unless another came close there, so a higher one may be the true one. Only the nearest neighbours are listed, so longer bonds may be left out.", "The remaining notes are on the crystal's structure and ground state.", "Ho is calculated as trivalent, with its 4f electrons held in the core, so their moment and levels are left out. Its PAW file is pslibrary's, regenerated with an added f projector that was set by agreement with VASP.", "The gap in r²SCAN is usually too narrow, but the 4f levels that are left out, above all Pr's and Tb's, can really lie inside a wide gap, and make the real one narrower still."], "caution": "Some of these results are doubtful; see the notes after them.", "values": {"host_band_gap_eV": 6.18, "stable_charges": [1, -1], "transition_levels": [{"charges": "+1/-1", "above_valence_band_eV": 4.85, "below_conduction_band_eV": 1.33}]}, "structure": {"cell": {"a": 17.533, "b": 5.04, "c": 11.574, "beta": 130.71}, "sites": [["Li", "4c", 0.25, 0.25, 0], ["Ho", "4e", 0, 0.7104, 0.25], ["Ho", "8f", 0.1212, 0.2939, 0.1496], ["Ge", "8f", 0.1455, 0.2645, 0.4901], ["O", "8f", 0.0329, 0.4229, 0.4283], ["O", "8f", 0.1321, 0.0796, 0.9756], ["O", "8f", 0.1556, 0.4313, 0.3665], ["O", "8f", 0.2285, 0.4055, 0.6712], ["F", "8f", 0.0701, 0.0929, 0.6676]], "relaxed_in": "r²SCAN", "starting_structure": "a measured one from the Crystallography Open Database"}, "ground_state": {"method": "r²SCAN", "program": "our DFT code", "energy_above_hull_meV_per_atom": 7, "magnetic_order_without_4f_moments": "none"}, "notes_on_the_results": {"notes": ["As the Fermi level rises through the gap, the defect's charge goes from +1 to −1. (+1/−1) lies 4.85 eV above the valence-band top and 1.33 eV below the conduction-band bottom. It takes more than one electron at once (negative U), and there the charge 0 lies 0.55 eV higher.", "Counting from the valence-band top, the study from r²SCAN's energies, in the same gap, has (+1/−1) at 4.75 eV. Not all of that study's levels are settled.", "At a charge of +1, it has 1 F at 2.12 Å and 6 O at 2.14 to 2.26 Å, where Ho had 1 F at 2.21 Å and 6 O at 2.26 to 2.41 Å. At a charge of −1, it has 6 O at 1.93 to 2.42 Å and 1 F at 2.17 Å, where Ho had 1 F at 2.21 Å and 6 O at 2.26 to 2.41 Å, and one O atom has moved 0.7 Å off its site.", "HSE06 often makes so wide a gap too narrow, by a few tenths of an eV or, in the widest, by over 2 eV, so levels may lie further from one edge or both than is given, and one just inside the true gap may be missed."], "on_the_method": {"known_error": "Twenty donors' levels were 0.13 eV from measured ones on average, but the eight deeper than 0.1 eV were 0.3 off and the worst 1.2."}}, "run_times": {"this_property": ["Our DFT code, r²SCAN single point (32 atoms, 24 k-points): 35 s on 4 vCPUs (Intel Xeon).", "Our DFT code, HSE06 single point (32 atoms, 24 k-points): 2.0 min on 16 vCPUs (AMD EPYC).", "Our DFT code, r²SCAN single point with band energies (32 atoms, 72 k-points, bands at 4 k-points): 17 s on 16 vCPUs (Intel Xeon).", "Our DFT code, r²SCAN DFPT Γ-point phonons, permittivity and Born charges with their ground state (32 atoms, 24 k-points, 24-point k-mesh for the field's response in a reduced basis): 26 min on 16 vCPUs (Intel Xeon).", "pydefect, finite-size charge corrections, 21 runs: 2 to 3 s each on 4 vCPUs (AMD EPYC), summing to 50 s.", "Its runs, timed or not, include those on the perfect crystal, and the semilocal search for the defect's structures."]}}